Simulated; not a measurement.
{"formula": "NbPd2", "space_group": "Immm", "property": "relaxed structure and formation energy", "method": {"name": "r²SCAN", "program": "dft", "known_error": "On alloys and other crystals with few anions or none in our tests, it missed measured formation enthalpies by 0.05 eV per atom and volumes by 1.5% on average."}, "notes": ["A learned potential took the relaxation's first steps, and DFT finished it. No distortion of lower symmetry was looked for, except any that an order of spins or orbitals brings, so the crystal may be unstable against one.", "The hull is built from a list of measured and predicted phases of these elements, in the same method. Most of those were relaxed by a learned potential and then loosely by DFT, which in a few left the potential's cell as it was.", "In our tests the cohesive energies of 22 transition metals missed by 0.4 eV per atom on average, and a compound carries its elements' errors in proportion.", "The states at the Fermi level are averaged over about 0.1 eV.", "The formation energy is relative to bcc Nb and fcc Pd (ferromagnetic in r²SCAN, unlike the real metal; the moments lower it by about 10 meV per atom).", "Our list of phases has no other structure of this formula, so none was compared."], "values": {"formation_energy_eV_per_atom": -0.436, "energy_above_hull_meV_per_atom": 0, "cohesive_energy_eV_per_atom": 5.31, "band_gap_eV": 0.0, "states_at_fermi_level_per_eV_per_atom": 0.58, "unenhanced_sommerfeld_coefficient_mJ_per_K2_per_mol_of_atoms": 1.37, "density_g_per_cm3": 10.87, "volume_Å3_per_atom": 15.58, "magnetic_order": "none", "dimensions_of_bonding": 3, "is_polar": false, "nearest_neighbours_Å": {"Nb–Pd": 2.8}, "neighbours": {"Nb": "10 Pd (8 at 2.80 and 2 at 2.81 Å) and 2 Nb at 2.83 Å [cuboctahedron]", "Pd": "5 Nb (4 at 2.80 and 1 at 2.81 Å) and 7 Pd (5 at 2.80 and 2 at 2.83 Å) [cuboctahedron]"}, "lowest_mixture_of_other_formulas": [{"formula": "NbPd3", "space_group": "Pmmn", "share_of_atoms": 0.8, "formation_energy_eV_per_atom": -0.442, "structure_is_from": "the Materials Project"}, {"formula": "Nb2Pd", "space_group": "Fmmm", "share_of_atoms": 0.2, "formation_energy_eV_per_atom": -0.244, "structure_is_from": "the Materials Project"}], "energy_above_that_mixture_meV_per_atom": -34}, "structure": {"cell": {"a": 2.827, "b": 3.93, "c": 8.41}, "sites": [["Nb", "2a", 0, 0, 0], ["Pd", "4i", 0, 0, 0.3336]], "relaxed_in": "r²SCAN", "before_relaxation": {"source": "a calculated one from the Materials Project", "space_group": "Immm", "cell": {"a": 2.835, "b": 3.945, "c": 8.441}, "sites": [["Nb", "2a", 0, 0, 0], ["Pd", "4i", 0, 0, 0.3334]]}}, "notes_on_the_results": {"notes": ["The relaxed crystal is itself among the listed phases, one from the Materials Project, and the Materials Project or the COD lists a sample in its space group.", "No lower state came from starting with parallel or opposed spins."]}, "run_times": {"relaxation_and_ground_state": ["r²SCAN single point, 12 runs: from 3 s (3 atoms, 648 k-points, light settings) to 46 s (6 atoms, 512 k-points, spin-polarised, light settings) on 4 vCPUs (Intel Xeon), summing to 3.9 min.", "r²SCAN relaxation (3 atoms, 960 k-points, 6 steps): 28 s on 4 vCPUs (Intel Xeon).", "r²SCAN relaxation (3 atoms, 4,608 k-points, 8 steps): 33 s on 16 vCPUs (AMD EPYC).", "r²SCAN single point with band energies (3 atoms, 960 k-points, bands at 711 k-points): 18 s on 4 vCPUs (Intel Xeon).", "Together these used 28 vCPU-minutes."]}}